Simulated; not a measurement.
{"formula": "CaLaPuN3", "space_group": "P2_1/m", "property": "magnetic ordering temperature, exchange couplings and magnons", "method": {"name": "r²SCAN fit to collinear orders' energies, with a classical Monte Carlo", "program": "The DFT code and UppASD 6.0.2", "known_error": "Our tests had too few crystals with such spins to give its error."}, "notes": ["These values belong to the calculated collinear order, which may well not be the real one, and another order would have others.", "The couplings are from the energies of collinear orders, with the relaxed crystal held. 16 runs were made, in cells of up to 24 atoms. The k-meshes have 48 to 96 points.", "The Curie–Weiss temperature is much rougher than an ordering temperature, and can have the wrong sign where couplings compete.", "With the same couplings, quantum spins S would have mean-field and Curie–Weiss temperatures (S + 1)/S times as large as these classical ones.", "The remaining notes are on the crystal's structure and ground state.", "A partly filled 5f shell has several states in r²SCAN, and a calculation can end in one that is up to 0.1 eV per atom above the lowest, with another gap and another ranking of the magnetic orders.", "r²SCAN puts the filled 5f levels of plutonium too high and the empty ones too low, so the real gap may be much wider than r²SCAN's.", "With spin–orbit coupling a gap in r²SCAN is usually too narrow, so it needn't be nearer the real one than the gap without.", "r²SCAN can choose the wrong magnetic order, or give one to a crystal that really has none."], "caution": "Some of these results are doubtful; see the notes after them.", "structure": {"cell": {"a": 6.182, "b": 3.601, "c": 8.811, "beta": 90.06}, "sites": [["Ca", "2e", 0.0846, 0.25, 0.3366], ["La", "2e", 0.408, 0.25, 0.6632], ["Pu", "2e", 0.7527, 0.25, 0.9967], ["N", "2e", 0.0814, 0.25, 0.8652], ["N", "2e", 0.4157, 0.25, 0.1341], ["N", "2e", 0.7398, 0.25, 0.4987]], "relaxed_in": "r²SCAN", "starting_structure": "a calculated one from the Alexandria database"}, "values": {"curie_temperature_K": null}, "ground_state": {"method": "r²SCAN", "program": "dft", "energy_above_hull_meV_per_atom": 26, "magnetic_order": "ferromagnetic", "kind_of_order_is_decided_in_this_method": false}, "notes_on_the_results": {"notes": ["Because of the f moments of Pu, none of the figures below is given as a value.", "They are fitted to E = −Σ J e·e over pairs of unit vectors, so a positive J favours parallel spins. There are 6 couplings, out to 8.8 Å, which take in those of longer bonds. Of the couplings, 2 are too small to tell from none, and taken as none. The fit has no separate term for 3 bonds within that reach, the shortest at 6.21 Å, so their couplings are either missing or taken in by others. The model lacks a coupling between spins two steps apart along a row of neighbours, at 7.2 Å, which no order in a merely doubled cell can show. The fit misses the energies by 4.7 meV per spin, where those energies span 140 meV per spin. So large a misfit could hide weak couplings that matter, so the results are rough. The spins are Pu 4.0 μB, by the orders' net moments. Spin–orbit coupling is left out, and the functional describes the f moments of Pu badly, so what follows may be far from the truth.", "The chief couplings in meV, each with the first atom's number of such neighbours: Pu–Pu +25.1 (2 at 3.55 Å), +41.5 (2 at 3.60 Å), +26.2 (2 at 3.60 Å), +3.7 (4 at 7.15 Å).", "All of one atom's couplings add up to: Pu +200 meV.", "In the model this order is stable against every small turn, so no spiral, canting or other order lies lower. But the coupling that the model lacks, two steps along a row, can turn such an order into a spiral, and usually lowers the ordering temperature. So a spiral isn't ruled out for the crystal.", "In a classical Monte Carlo (UppASD) it orders at 390 K, against 775 K in mean field. In one direction its order has next to no stiffness, since its layers or chains are hardly coupled or since couplings cancel, and a lone layer or chain of such spins never quite orders. So the Monte Carlo's figure is only an estimate: the temperature at which the order spreads across the finite sample that was simulated, or across one of its layers. Whether and where the real crystal orders would depend on its anisotropy and on quantum fluctuations, which are left out. The Curie–Weiss temperature is +775 K for these classical spins.", "Magnons, by UppASD's linear spin-wave theory without anisotropy: their band is 150 meV wide, and some spins twist almost freely, at least in one direction, so no stiffness is given for the long waves.", "The remaining notes are on the crystal's structure and ground state.", "The ground state's moments on plutonium are the spins alone, without the orbital moments that spin–orbit coupling brings. The real moments on plutonium, and their order, may be quite different, or they may vanish.", "The magnetic order is undecided, since the lowest states are too close to rank with confidence.", "The gap depends on the order: in r²SCAN and on the same k-points, another state, with opposed spins and no net moment, has a gap that is 0.20 eV wider."]}, "run_times": {"this_property": ["r²SCAN single point, 14 runs (24 atoms, 48 k-points, spin-polarised): 23 s to 1.7 min each on 16 vCPUs, summing to 14 min.", "r²SCAN single point, 2 runs (12 atoms, 96 k-points, spin-polarised): 82 s to 2.8 min each on 4 vCPUs (Intel Xeon).", "UppASD, classical Heisenberg Monte Carlo temperature scan with the model's ground state and spin waves (2 spins and 10 couplings per cell, supercells of some thousands of spins): 30 s on 16 vCPUs (AMD EPYC).", "Together these used 4.1 vCPU-hours."]}}